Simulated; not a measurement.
{"formula": "Cu(NO3)2·6H2O", "space_group": "P-1", "property": "magnetic ground state among collinear orders", "method": {"name": "r²SCAN+U+rVV10 (U = 3 eV on Cu)", "program": "dft", "known_error": "It can choose the wrong order, or give one to a crystal that really has none, and on three antiferromagnets of divalent Cu in our tests, r²SCAN with a U made the strongest coupling 1.3 to 1.9 times the measured one. Its competing phases and elements may have used any of our builds. Put on one zero, their energies agreed within 0.13 meV per atom in nine of ten, but about one magnetic run in fifty ended in another state."}, "notes": ["The moments are spins alone, and a site's is that within a sphere whose radius is about 0.4 of its atom's shortest bond.", "In our tests on ten oxides and oxychlorides of divalent Cu, the gap in r²SCAN with a U missed measured ones by 0.4 eV on average, and was from 1.0 too narrow to 0.4 too wide."], "caution": "Some of these results are doubtful; see the notes after them.", "values": {"magnetic_order": "antiferromagnetic", "kind_of_order_is_decided_in_this_method": false, "net_moment_μB_per_formula_unit": 0.0, "site_moments_μB": {"Cu": [0.78, -0.78]}, "list_of_orders": [{"order": "the ground state's order (spins opposed in all of the Cu–Cu pairs at 4.93 Å, none at 5.74 Å, all at 7.09 Å and all at 7.11 Å)", "energy_meV_per_magnetic_atom": -0.2}, {"order": "spins opposed in none of the Cu–Cu pairs at 4.93 Å, none at 5.74 Å, all at 7.09 Å and none at 7.11 Å", "energy_meV_per_magnetic_atom": -0.2}, {"order": "spins opposed in none of the Cu–Cu pairs at 4.93 Å, none at 5.74 Å, all at 7.09 Å and all at 7.11 Å", "energy_meV_per_magnetic_atom": -0.2}, {"order": "spins opposed in all of the Cu–Cu pairs at 4.93 Å, none at 5.74 Å, all at 7.09 Å and none at 7.11 Å", "energy_meV_per_magnetic_atom": -0.2}, {"order": "parallel spins", "energy_meV_per_magnetic_atom": 0}]}, "structure": {"cell": {"a": 5.735, "b": 7.524, "c": 10.969, "alpha": 106.71, "beta": 95.24, "gamma": 98.89}, "sites": [["N", "2i", 0.0586, 0.2611, 0.3875], ["N", "2i", 0.2711, 0.0511, 0.1268], ["H", "2i", 0.1083, 0.7088, 0.3955], ["H", "2i", 0.1138, 0.1524, 0.884], ["H", "2i", 0.117, 0.8789, 0.3416], ["H", "2i", 0.1691, 0.6011, 0.1866], ["H", "2i", 0.2177, 0.3974, 0.1256], ["H", "2i", 0.2659, 0.5602, 0.9829], ["H", "2i", 0.3099, 0.6018, 0.6423], ["H", "2i", 0.3195, 0.0168, 0.628], ["H", "2i", 0.3607, 0.6873, 0.8975], ["H", "2i", 0.3556, 0.1567, 0.5484], ["H", "2i", 0.3635, 0.0833, 0.8709], ["H", "2i", 0.4358, 0.4533, 0.3624], ["Cu", "2i", 0.3505, 0.3545, 0.7687], ["O", "2i", 0.0497, 0.7454, 0.3227], ["O", "2i", 0.1612, 0.7855, 0.6079], ["O", "2i", 0.1347, 0.4193, 0.3782], ["O", "2i", 0.1289, 0.1595, 0.1243], ["O", "2i", 0.197, 0.8836, 0.1209], ["O", "2i", 0.1965, 0.1488, 0.3926], ["O", "2i", 0.2603, 0.5675, 0.8937], ["O", "2i", 0.2842, 0.1929, 0.8798], ["O", "2i", 0.2699, 0.5304, 0.1314], ["O", "2i", 0.3968, 0.4998, 0.6431], ["O", "2i", 0.4162, 0.137, 0.6288], ["O", "2i", 0.5065, 0.8917, 0.8636]], "relaxed_in": "r²SCAN+U+rVV10 (U = 3 eV on Cu)", "starting_structure": "a calculated one from the Materials Project"}, "ground_state": {"method": "r²SCAN+U+rVV10", "program": "dft", "energy_above_hull_meV_per_atom": 0}, "notes_on_the_results": {"notes": ["By their coarse meshes of k-points, the list's energies can be several meV off.", "The lowest orders that were compared lie within 1 meV per magnetic atom of each other, so in this method the crystal would order only below about 10 K, if at all, unless other pairs of spins couple more strongly.", "The magnetic order is undecided, since the lowest states are too close to rank with confidence. One of them has a net moment of 1.0 μB per formula unit, and the values are for another. Spins are opposed in all of the Cu–Cu pairs at 4.93 Å and in none at 5.74 Å. The spins form alternating (001) layers, 4.8 to 5.6 Å apart.", "This is the lowest state found from 17 collinear starts. The list's distances and energies, per Cu, are from rougher runs with fewer k-points, on the structure relaxed from parallel spins. With the full k-points, and relaxed only where that promised a gain, this state lies 0.2 meV per Cu below parallel spins. Relaxing this order promised next to no gain, so its structure is the one to which the parallel start relaxed. The list leaves out further states, from −0.2 up.", "The electrons with a U may settle in several states, and this is the lowest that a search found in this cell."]}}